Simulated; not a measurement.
{"formula": "CsTa4S8", "space_group": "R-3m", "property": "optical response and colour of a metal", "method": {"name": "r²SCAN+rVV10", "program": "dft", "known_error": "In our tests on 21 metals, its reflectance near 633 nm missed the measured one by 4 percentage points in the median, but by 19 to 28 in copper, TiN and AuAl₂, and in an earlier test by 38 in VN."}, "notes": ["The spectrum is that of independent particles, without local fields or spin–orbit coupling. The free electrons' damping isn't calculated, but taken as 0.1 eV. The transitions between bands are smeared by 0.1 eV, and their lifetimes, which would smooth peaks and dips, are left out.", "The lowest plasmon is taken as the first energy at which ε₁ rises through zero with an ε₂ under 2, or under 5 if that zero is sharp. The strongest peak of energy loss can lie far higher."], "values": {"unscreened_plasma_energy_of_free_electrons_eV": 3.74, "least_unscreened_plasma_energy_over_polarisations_eV": 0.4, "polarisation_of_plasmon_and_onset": "across c", "lowest_plasmon_eV": 2.53, "interband_onset_eV": null, "width_of_clear_window_above_plasmon_eV": 0.0, "reflectance_percent": {"450 nm": 12, "550 nm": 36, "633 nm": 46, "650 nm": 47}, "permittivity_at_633_nm": {"ε1": -0.73, "ε2": 2.5}, "dip_in_reflectance": {"wavelength_nm": 450, "reflectance_percent": 12}, "interband_ε2": {"0.5 eV": 3.4, "0.75 eV": 7.3, "1 eV": 3.8, "1.25 eV": 4.2, "1.5 eV": 5.7, "2 eV": 2.1, "3 eV": 1.7, "5 eV": 3.6}, "plasmonic_quality_−ε1/ε2_at_633_nm": 0.29, "colour_CIELAB": {"L*": 66, "a*": 2, "b*": 39, "C*": 39}, "sunlight_absorbed_by_an_opaque_piece_percent": 58, "daylight_through_a_10_nm_film_percent": 71, "width_of_hyperbolic_range_eV": 0.91, "absorption_of_a_small_sphere_in_water_um2_per_um3": {"400 to 700 nm": 26, "700 to 1350 nm": 9.8}, "mean_interband_ε2_from_800_to_2500_nm": 5.1}, "structure": {"cell": {"a": 6.752, "c": 26.27}, "sites": [["Cs", "3a", 0, 0, 0], ["Ta", "3b", 0, 0, 0.5], ["Ta", "9d", 0.5, 0, 0.5], ["S", "6c", 0, 0, 0.2248], ["S", "18h", 0.1658, 0.8342, 0.5578]], "relaxed_in": "r²SCAN+rVV10", "starting_structure": "a calculated one from the Alexandria database"}, "ground_state": {"method": "r²SCAN+rVV10", "program": "dft", "energy_above_hull_meV_per_atom": 92, "magnetic_order": "none"}, "notes_on_the_results": {"notes": ["A reflectance is a flat surface's at normal incidence, and the colour is that of its mirror reflection in daylight. They and ε are means over polarisations. The film is free-standing, and the sunlight is AM1.5G. The sphere is far smaller than the wavelength, and a value for a range is a mean over photon energy. The dip is the lowest clear local minimum from 390 to 750 nm, and its place is only rough.", "The crystal is so anisotropic that the film is calculated from the whole tensor of ε, and not from its mean. The film's value is the daylight that passes through flat grains which are much wider than the wavelength, averaged over all their orientations, for unpolarised light that falls face on. A single crystal 10 nm thick would pass 61 to 82%, depending on its orientation. A film whose grains are far smaller than its thickness would pass 71%, by Bruggeman's effective medium. We haven't tested either model of the grains against a measured film, and grains of a size between them can give a value outside both.", "The free electrons' plasma energy is 3.74 eV (4.6 across c and 0.4 along c). The plasmon is given for light polarised across c, where the crystal conducts best. With the transitions between bands, the lowest plasmon lies at 2.53 eV, where that polarisation's ε₁ rises through zero and ε₂, with the free electrons' part, is 1.5. By axis, the lowest plasmons are: 2.53 eV across c and none under 8 eV (a zero at 0.13 eV is too damped) along c.", "Up to 8 eV, the mean ε₂ of the transitions between bands has local peaks of 7.3 at 0.8 eV, 5.7 at 1.5 eV, 8.5 at 5.9 eV and 8.0 at 7.0 eV. For light polarised across c, the ε₂ of the transitions between bands is already over 1 at 0.3 eV, the lowest energy that is looked at, so no onset is given. It is over 1 at the plasmon, so no clear window, in which it would stay under 1, opens there.", "At 633 nm, by axis, ε is −4.2 + 3.7i across c and 6.2 + 0.23i along c. Depending on the polarisation, it reflects 60% across c and 18% along c, a contrast of 41 points by the unrounded values.", "Between 0.5 and 5 eV, a small sphere of it in water absorbs with its most prominent peak at 2.13 eV, where its cross-section for each volume is 52 μm² per μm³ and ε is −2.7 + 2.6i for the polarisation that absorbs most. The sphere's plasmon needs ε₁ near −3.5 and a small ε₂.", "From 0.3 eV, the lowest energy that is looked at, to 1.21 eV the crystal is hyperbolic: ε₁ is negative for one polarisation and positive for another, and in both larger in size than ε₂. The loss matters least at 0.44 eV, where ε is −99 + 27i across c and 5.0 + 0.42i along c. Its upper end is set by the negative ε₁, and just beyond it ε is −6.4 + 6.6i across c. The next widest such range is from 1.78 to 2.13 eV."]}, "run_times": {"this_property": ["r²SCAN+rVV10 single point with independent-particle optics (13 atoms, 196 k-points, 171 bands, k·p interpolation between the k-points): 52 s on 16 vCPUs (Intel Xeon)."]}}